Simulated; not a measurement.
{"what": "The passage of one Hf atom through graphene with a divacancy whose 4 rim atoms are replaced by N and O in turn.", "series": ["Metals through graphene with a divacancy whose 4 rim atoms are replaced by N and O in turn (the metal changes)", "Hf through openings in graphene (the opening changes)"], "method": "Plane-wave PAW DFT in our DFT code, with a smooth cutoff about 540 eV, Gaussian smearing of 0.05 eV, a dipole correction and a search for lower electronic states at each minimum and top. Structures, and every value that names no other method, are from r²SCAN+rVV10 on a shifted 2×2 k-mesh, at its own lattice constant. The values of HSE06+rVV10, rev-vdW-DF2, RPBE are single points at those structures, and not their own minima or saddles. HSE06's rVV10 has our DFT code's own fitted damping. RPBE has no dispersion. Each value under energies includes the change that r²SCAN+rVV10 gave on a shifted 4×4 k-mesh. The periodic cell is neutral, with one guest, and the sheet free-standing, with no substrate, metal film or field. Energies are static, with no zero-point or thermal terms, and with collinear spin and no spin–orbit coupling.", "search": "The learned potential PET-MAD-S 1.6 proposed the structures: it dropped the atom on up to ten spots of each face (or of one, where they're alike) and put it at 16 random places in the sheet, all within 2.5 Å of the defect's middle, and relaxed 13 ways through, of which 1 had its minima relaxed in DFT. The minima and tops given here were then relaxed in r²SCAN+rVV10, with every atom free and the cell fixed, the tops by a climbing elastic band. The atom was also dropped into the widest channel, and straight over the potential's best landing, in r²SCAN+rVV10 itself. The path is the lowest over all those hops, which may be joined through copies by symmetry. Hops that looked far lower than the highest weren't climbed. No path was tried on which the atom stays behind in place of one of the sheet's, so a lower route may exist.", "lab_check": "The barriers are unchecked, as we found no measured one for a metal's passage through a known opening. Against related measurements, mostly on supported sheets or bulk crystals, r²SCAN+rVV10 missed two of our marks. Taking a top under the free atom's energy plus 0.3 eV as passable, it gave 4 of 5 reported outcomes (3 of them inferred with DFT's help), but not the only one that was blocked, Au at bilayer silica. For K on graphene it gave a binding 46% (0.46 eV) stronger, and a height just over 7% lower, than those on graphite, against marks of 25% and 7%. It met our marks on 6 bond lengths in graphene's holes (1.2% off on average; 4 are EXAFS fits of N-doped carbon powders) and on adatoms' sites and magnetism (5 of 6 right, but not Co's site).", "known_errors": "The search can miss a lower path or minimum. A second one, with other random starts and twice the effort, moved 5 of 58 random cases' barriers by over 0.1 eV: one down by 0.4 eV (53%), and four up by 8 to 14%. Another learned potential led DFT to a barrier over 0.1 eV lower in 2 of 27 (by 4 to 5%), and to such a deeper minimum in 1 of 28 (by 7% of its binding). Cells about twice as large moved 10 barriers by 0.05 eV on average (1.5% of their mean, but 45% of the smallest), and their binding energies by up to 7%, though the cases that depend most on the k-mesh weren't among them. In 4 cases VASP, on the same structures, differed by up to 0.02 eV in the barrier (at most 8%) and up to 0.13 eV in the binding energy (29% of that one).", "definitions": "A minimum counts if the guest has pulled none of the sheet's atoms from its place and lies within 3.3 Å of the defect's axis, or else only where no other was found. A landing is the lowest such one that an atom dropped from that side relaxed into, which can lie within the sheet, or at which the proposed paths stopped at over 0.5 Å from the middle on that side, if the way from there has the same top. A barrier is the path's top over that landing, so it leaves out the energy to get away again afterwards. The binding energy is the free atom's and the empty sheet's, less that of the deepest minimum that counts, which needn't lie on the path. A height is over the sheet's middle plane, as that lies about the atom. The solid metal is hcp Hf.", "empty_sheet": {"cell": "C66O2N2", "unstrained_lattice_constant_A": 2.455, "faces_are_alike": true, "widest_straight_channel_radius_to_the_nuclei_A": 1.89, "buckling_A": 0.01, "cell_moment_muB": {"r²SCAN+rVV10": 0.0, "HSE06+rVV10": 0.0, "rev-vdW-DF2": 0.0, "RPBE": 0.0}, "work_function_of_the_upper_face_eV": 4.34, "about": "This is the lowest form that was found from starts near the plain cut. One whose atoms have hopped to other sites could be lower.", "largest_move_as_the_opening_relaxed_A": 0.11}, "free_atom_moment_muB": {"r²SCAN+rVV10": 2.0, "HSE06+rVV10": 2.0, "rev-vdW-DF2": 2.0, "RPBE": 2.0}, "outcome": "A trap lies on the path, out of which the atom has to climb about 2.9 eV in r²SCAN+rVV10, more than the barrier from above. In r²SCAN+rVV10 the opening holds the atom 6.4 eV more tightly than the perfect sheet does, so getting away costs more than passing. In its deepest minimum the guest has opened a bond of the sheet, and pushed one O 1.6 Å from its site. That minimum still counts, as each atom keeps at least half of its bonds.", "energies": {"barrier_from_above_eV": {"r²SCAN+rVV10": 2.52, "HSE06+rVV10": 2.59, "rev-vdW-DF2": 2.55, "RPBE": 2.68}, "binding_energy_eV": {"r²SCAN+rVV10": 8.04, "HSE06+rVV10": 7.83, "rev-vdW-DF2": 7.69, "RPBE": 6.77}, "top_over_the_free_atom_eV": {"r²SCAN+rVV10": -5.16, "HSE06+rVV10": -4.9, "rev-vdW-DF2": -4.78, "RPBE": -3.82}, "top_over_the_deepest_minimum_eV": {"r²SCAN+rVV10": 2.88, "HSE06+rVV10": 2.93, "rev-vdW-DF2": 2.9, "RPBE": 2.94}, "deepest_minimum_over_the_solid_metal_eV": {"r²SCAN+rVV10": -1.36}, "top_over_the_solid_metal_eV": {"r²SCAN+rVV10": 1.52}, "deepest_minimum_over_an_adatom_on_the_perfect_sheet_eV": {"r²SCAN+rVV10": -6.4, "HSE06+rVV10": -6.2, "rev-vdW-DF2": -6.07, "RPBE": -5.88}, "top_over_an_adatom_on_the_perfect_sheet_eV": {"r²SCAN+rVV10": -3.52, "HSE06+rVV10": -3.27, "rev-vdW-DF2": -3.17, "RPBE": -2.94}}, "agreement": {"barrier_from_above": "The 4 functionals span 0.16 eV (6% of r²SCAN+rVV10's value), and agree on the sign.", "binding_energy": "The 4 functionals span 1.27 eV (16% of r²SCAN+rVV10's value), and agree on the sign.", "top_over_the_free_atom": "The 4 functionals span 1.34 eV (26% of r²SCAN+rVV10's value), and agree on the sign."}, "landing_from_above": {"height_A": 0.35, "nearest_neighbours_A": {"O": [1.96, 2.6], "N": [2.06, 2.13], "C": [2.28, 2.33, 2.48]}, "guest_hirshfeld_moment_muB": 0.0, "guest_bader_charge_e": 2.34, "sheet_bonds_opened": ["C–O from 1.37 to 2.63 Å"], "largest_move_of_a_sheet_atom_A": 1.75, "cell_moment_muB": {"r²SCAN+rVV10": 0.0, "HSE06+rVV10": 0.0, "rev-vdW-DF2": 0.0, "RPBE": 0.0}, "work_function_of_the_upper_face_eV": 3.86}, "deepest_minimum": {"height_A": -0.27, "nearest_neighbours_A": {"O": [1.95, 2.54], "N": [2.08, 2.12], "C": [2.12, 2.48, 2.6]}, "guest_hirshfeld_moment_muB": 0.0, "guest_bader_charge_e": 2.3, "sheet_bonds_opened": ["C–O from 1.37 to 2.66 Å"], "largest_move_of_a_sheet_atom_A": 1.63, "cell_moment_muB": {"r²SCAN+rVV10": 0.0, "HSE06+rVV10": 0.0, "rev-vdW-DF2": 0.0, "RPBE": 0.0}, "work_function_of_the_upper_face_eV": 4.02}, "top_of_the_path": {"height_A": -0.7, "nearest_neighbours_A": {"O": [1.89, 2.34], "N": [2.11, 2.25], "C": [2.3, 2.59]}, "guest_hirshfeld_moment_muB": 0.87, "guest_bader_charge_e": 1.95, "sheet_bonds_opened": ["C–O from 1.37 to 2.19 Å"], "largest_move_of_a_sheet_atom_A": 1.18, "cell_moment_muB": {"r²SCAN+rVV10": 1.0, "HSE06+rVV10": 1.0, "rev-vdW-DF2": 0.99, "RPBE": 1.0}, "about_the_moments": "On the finer k-mesh r²SCAN+rVV10 gives the cell 0.68 μB, so these moments, and the splitting of any levels, come partly from the coarser one.", "work_function_of_the_upper_face_eV": 3.92, "energy_of_bending_the_sheet_alone_eV": 5.41}, "path": {"about": "From above to below, in r²SCAN+rVV10, without the finer mesh. Energies count from the landing from above, and the images' include the smearing's entropy.", "steps": [{"minimum_eV": 0.0, "height_A": 0.35, "nearest_neighbours_A": {"O": [1.96, 2.6], "N": [2.06, 2.13], "C": [2.28, 2.33, 2.48]}}, {"hop": "climbed", "top_eV": 1.15, "images_height_A": [0.35, -0.3, 0.36, -0.17, -0.27], "images_eV": [0.0, 1.15, -0.33, -0.01, -0.36], "images_cell_moment_muB": [0, 0, 0, 0, 0], "its_dips_relaxed": [{"minimum_eV": -0.36, "height_A": 0.1, "nearest_neighbours_A": {"O": [1.77], "C": [2.15, 2.39, 2.62], "N": [2.19, 2.29]}}]}, {"minimum_eV": -0.36, "height_A": -0.27, "nearest_neighbours_A": {"O": [1.95, 2.54], "N": [2.08, 2.12], "C": [2.12, 2.48, 2.6]}}, {"hop": "climbed", "top_eV": 2.5, "images_height_A": [-0.27, -0.41, -0.7, -0.14, 0.27], "images_eV": [-0.36, -0.12, 2.5, 0.09, -0.36], "images_cell_moment_muB": [0.0, 0.0, 1.0, 0.0, 0.0]}, {"minimum_eV": -0.36, "height_A": 0.27, "nearest_neighbours_A": {"O": [1.95, 2.54], "N": [2.08, 2.12], "C": [2.12, 2.48, 2.6]}}, {"hop": "a copy of another by symmetry", "top_eV": 1.15, "images_height_A": [0.27, 0.17, -0.36, 0.3, -0.35], "images_eV": [-0.36, -0.01, -0.33, 1.15, 0.0], "images_cell_moment_muB": [0, 0, 0, 0, 0], "its_dips_relaxed": [{"minimum_eV": -0.36, "height_A": -0.1, "nearest_neighbours_A": {"O": [1.77], "C": [2.15, 2.39, 2.62], "N": [2.19, 2.29]}}]}, {"minimum_eV": 0.0, "height_A": -0.35, "nearest_neighbours_A": {"O": [1.96, 2.6], "N": [2.06, 2.13], "C": [2.28, 2.33, 2.48]}}], "crosses_this_far_from_the_axis_A": 0.7, "higher_paths_tops_eV": [2.74]}, "structures": {"about": "Cartesian positions in Å, from r²SCAN+rVV10, of the guest and of 24 of the sheet's atoms about its way.", "cell": [[14.728, 0.0, 0.0], [-7.364, 12.755, 0.0], [0.0, 0.0, 14.0]], "empty": ["C -1.78 2.49 0.00", "O -0.57 1.84 0.00", "C -1.82 3.90 0.00", "C 1.82 -3.90 0.00", "O 0.57 -1.84 0.00", "C 1.78 -2.49 0.00", "N 1.84 0.41 0.00", "C 2.99 -0.27 0.00", "C 0.62 2.51 0.00", "C 1.84 1.75 0.00", "C -0.61 4.62 0.00", "C 0.63 3.90 0.00", "C 2.97 -1.73 0.00", "C 4.28 0.38 0.00", "C 3.06 2.50 0.00", "C 4.29 1.79 0.00", "C -4.28 -0.38 0.00", "C -3.06 -2.50 0.00", "C -2.99 0.27 0.00", "N -1.84 -0.41 0.00", "C -2.97 1.73 0.00", "C -0.63 -3.90 0.00", "C -1.84 -1.75 0.00", "C -0.62 -2.51 0.00"], "landing_from_above": ["Hf -0.19 0.73 -0.07", "C -1.78 2.40 0.26", "O -0.10 1.83 -1.69", "C -1.81 3.80 0.01", "C 1.80 -3.87 0.05", "O 0.53 -1.76 0.06", "C 1.78 -2.47 0.01", "N 1.90 0.47 -0.41", "C 3.04 -0.28 -0.17", "C 0.83 2.55 -0.98", "C 1.98 1.84 -0.54", "C -0.60 4.56 -0.27", "C 0.65 3.91 -0.53", "C 2.98 -1.72 -0.06", "C 4.28 0.37 -0.05", "C 3.14 2.54 -0.19", "C 4.32 1.80 -0.03", "C -4.32 -0.38 0.24", "C -3.10 -2.50 0.16", "C -3.10 0.31 0.26", "N -1.90 -0.40 0.15", "C -3.05 1.74 0.30", "C -0.64 -3.90 0.12", "C -1.88 -1.79 0.15", "C -0.68 -2.50 0.12"], "deepest_minimum": ["Hf -0.08 0.66 -0.43", "C -1.91 2.49 -0.69", "O -0.99 1.96 -1.57", "C -1.83 3.86 -0.30", "C 1.82 -3.87 -0.05", "O 0.56 -1.78 -0.12", "C 1.81 -2.47 -0.05", "N 1.93 0.44 0.21", "C 3.07 -0.30 0.14", "C 0.70 2.44 0.42", "C 1.95 1.82 0.37", "C -0.59 4.55 -0.07", "C 0.63 3.85 0.20", "C 3.01 -1.73 0.03", "C 4.32 0.37 0.17", "C 3.16 2.52 0.28", "C 4.35 1.79 0.21", "C -4.29 -0.37 -0.09", "C -3.08 -2.50 0.00", "C -3.08 0.31 -0.22", "N -1.86 -0.38 -0.12", "C -3.08 1.73 -0.38", "C -0.62 -3.90 -0.01", "C -1.85 -1.77 -0.05", "C -0.65 -2.50 -0.05"], "top_of_the_path": ["Hf 0.01 0.38 -1.05", "C -2.04 2.52 -0.15", "O -1.06 1.85 -0.56", "C -1.90 3.91 -0.20", "C 1.81 -3.86 -0.08", "O 0.56 -1.78 -0.31", "C 1.82 -2.47 -0.20", "N 2.10 0.45 -0.74", "C 3.13 -0.29 -0.30", "C 0.97 2.47 -1.13", "C 2.12 1.84 -0.67", "C -0.60 4.53 -0.44", "C 0.70 3.82 -0.66", "C 3.03 -1.73 -0.20", "C 4.34 0.37 0.02", "C 3.20 2.52 -0.11", "C 4.36 1.79 0.12", "C -4.30 -0.38 0.23", "C -3.09 -2.50 0.09", "C -3.06 0.31 0.12", "N -1.88 -0.39 -0.09", "C -3.15 1.75 0.18", "C -0.63 -3.89 0.02", "C -1.87 -1.77 -0.01", "C -0.67 -2.50 -0.08"]}, "run_times": ["relaxation with r²SCAN+rVV10 in our DFT code (2 atoms): 4 s on 8 vCPUs (AMD EPYC).", "starting structures, relaxed by the learned potential PET-MAD-S 1.6 (70 atoms): 54 s on 4 vCPUs (AMD EPYC).", "r²SCAN+rVV10 relaxations in our DFT code, with searches for lower electronic states, 11 runs (70 to 71 atoms): 152 to 840 s each on 16 vCPUs (AMD EPYC, Intel Xeon).", "a search for resting places and paths, by the learned potential PET-MAD-S 1.6 (71 atoms): 1,001 s on 8 vCPUs (AMD EPYC).", "r²SCAN+rVV10 climbing elastic band in our DFT code, with a search for lower electronic states at its top, 5 runs (71 atoms): 461 to 3,858 s each on 16 vCPUs (AMD EPYC, Intel Xeon).", "single points in our DFT code, with searches for lower electronic states, by r²SCAN+rVV10, rev-vdW-DF2, RPBE, 5 runs (1 to 71 atoms): 83 to 818 s each on 16 vCPUs (AMD EPYC).", "HSE06+rVV10 single point in our DFT code, started from r²SCAN+rVV10's, with searches for lower electronic states, 3 runs (71 atoms): 33 to 42 s each on one H100.", "single points in our DFT code, with searches for lower electronic states, by r²SCAN+rVV10 (70 atoms): 195 s on 16 vCPUs (AMD EPYC).", "HSE06+rVV10 single point in our DFT code, started from r²SCAN+rVV10's, with searches for lower electronic states, 2 runs (1 to 70 atoms): 14 to 43 s each on one H200.", "r²SCAN+rVV10 relaxation of the solid metal in our DFT code (2 atoms): 25 s on 8 vCPUs (AMD EPYC)."]}